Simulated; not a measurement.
{"material": "amorphous Hf₇₅Lu₂₅ oxide", "nominal_atomic_percent": {"Hf": 26.09, "Lu": 8.7, "O": 65.22}, "how_its_cells_were_made": "The learned potential PET-MAD-S 1.6 cooled 6 melts of about 100 atoms (starting temperature 4200 to 4500 K) at 93 to 300 K/ps, with its pressure corrected to DFT's, to 45% of their starting temperature, and then to 300 K in a few ps. VASP, in r²SCAN+rVV10 without spin, then relaxed each glass's atoms and volume at 0 K. Springs kept the hot anions from pairing. So fast a quench leaves more disorder than a real glass has, and the composition may really crystallise or unmix.", "cell": "Number 6 of 6. One cell's values scatter about the glass's.", "atoms_in_the_cell": {"Hf": 26, "Lu": 8, "O": 64}, "structure": {"method": "A learned potential's quench, last relaxed in r²SCAN+rVV10 by our DFT code.", "cubic_cell_side_angstrom": 10.678, "positions_angstrom": {"Hf": [[10.62, 10.43, 9.13], [8.67, 6.61, 3.17], [3.94, 4.81, 1.48], [9.12, 8.75, 0.81], [2.24, 8.4, 0.18], [2.94, 2.49, 3.54], [5.81, 7.22, 1.05], [4.46, 10.67, 1.14], [0.05, 6.04, 9.39], [5.43, 2.31, 9.74], [7.72, 7.22, 8.98], [6.18, 2.29, 3.42], [8.93, 10.65, 3.71], [7.17, 5.12, 6.0], [5.44, 7.99, 6.93], [0.73, 5.83, 2.37], [9.44, 3.1, 4.4], [0.74, 0.54, 1.76], [1.85, 8.77, 3.65], [1.49, 4.74, 6.49], [4.14, 5.52, 4.5], [10.08, 7.93, 5.88], [9.24, 3.24, 8.52], [4.22, 2.95, 6.81], [4.27, 5.41, 9.17], [8.18, 1.35, 0.38]], "Lu": [[0.6, 0.98, 6.15], [3.94, 0.03, 5.53], [7.98, 9.97, 7.06], [1.22, 3.15, 10.52], [6.06, 8.89, 3.88], [3.42, 0.09, 8.69], [7.59, 4.43, 0.44], [2.21, 7.88, 7.41]], "O": [[8.52, 6.37, 5.15], [7.46, 2.54, 9.43], [4.67, 3.78, 3.17], [5.38, 9.02, 1.85], [9.86, 7.02, 1.58], [6.95, 0.4, 3.53], [0.42, 4.18, 8.53], [1.82, 6.97, 9.49], [5.46, 3.86, 0.47], [0.2, 9.87, 3.28], [8.48, 3.88, 6.8], [6.21, 0.77, 0.29], [1.71, 9.46, 8.87], [8.66, 7.93, 7.3], [1.79, 2.32, 1.88], [9.14, 1.19, 5.36], [9.17, 0.04, 1.58], [5.28, 3.85, 8.4], [3.79, 9.11, 4.15], [5.06, 1.36, 7.95], [9.54, 2.9, 10.65], [0.84, 1.04, 10.44], [1.3, 8.87, 5.64], [8.73, 9.23, 5.1], [7.35, 8.18, 0.11], [8.04, 8.51, 2.75], [2.14, 0.89, 4.42], [5.26, 4.49, 5.82], [6.55, 8.83, 8.33], [4.0, 6.58, 0.29], [4.42, 1.33, 2.65], [2.57, 6.28, 5.52], [8.75, 5.26, 9.36], [6.62, 6.29, 7.48], [0.42, 6.48, 7.18], [7.24, 5.92, 1.94], [3.9, 9.33, 10.32], [3.74, 1.38, 10.39], [4.89, 1.92, 5.13], [3.82, 9.3, 7.14], [8.72, 10.41, 9.76], [2.4, 4.74, 2.85], [10.09, 1.76, 3.09], [3.04, 4.26, 10.41], [9.83, 4.75, 3.18], [0.32, 3.27, 5.65], [1.96, 7.46, 2.04], [2.89, 3.71, 5.23], [10.29, 1.58, 8.1], [2.47, 10.07, 1.83], [9.66, 7.75, 9.67], [0.12, 7.15, 4.01], [4.04, 6.88, 7.9], [6.06, 9.7, 5.85], [0.55, 5.14, 0.49], [2.62, 1.35, 7.03], [4.74, 6.32, 2.67], [10.26, 9.9, 7.18], [2.94, 4.37, 7.73], [7.43, 3.58, 4.4], [0.4, 9.36, 0.43], [7.45, 2.64, 1.81], [6.24, 6.05, 10.01], [5.63, 6.99, 5.07]]}}, "density": {"method": "The volume that VASP's r²SCAN+rVV10 gave after the learned potential's quench.", "known_error": "It was 4% from the measured density (root mean square) in 45 oxide glasses and dense films.", "g_per_cm3": 9.63}, "thermal_conductivity": {"method": "Calculated by the harmonic theory of Allen and Feldman, in r²SCAN+rVV10 without spin, by our plane-wave PAW DFT code. That relaxed the cell's atoms again at its volume, to 0.003 eV/Å, and found its force constants by perturbation theory, at 500 eV and Γ. They were interpolated to 4×4×4 wavevectors, with the long-ranged forces of the Born charges. A mode's diffusivity sums its couplings to the others by the heat flux, and we gave that sum's delta function a Gaussian's standard deviation of 1.1 meV, which is four spacings of the lower half of the modes. The modes have Bose–Einstein statistics, and the structure is frozen at every temperature. Anharmonicity, the long free paths of sound waves, any electrons' heat and a film's interfaces are left out.", "known_error": "It usually reads low, and it failed its check on films. For about 55 bulk oxide glasses at room temperature, it gave a median 0.8 of the measured value, and 0.65 to 1.1 for eight in ten. About a quarter of those were measured as diffusivities, which we multiplied by our own heat capacities. For 19 oxide and nitride films the median was 0.8 too, but that range was 0.5 to 1.6, and it predicted the changes between one laboratory's films no better than assuming none. In–Zn and In–Ga–Zn oxides read 0.45 to 0.75, and no oxide of Hf or Zr could be checked. Other temperatures are nearly unchecked, and the cold values can be much lower still, as Si₃N₄'s was at 100 K.", "at_300_k_w_per_m_k": 0.823, "along_x_y_and_z_at_300_k_w_per_m_k": [0.818, 0.787, 0.865], "by_temperature_w_per_m_k": {"100 K": 0.402, "150 K": 0.557, "200 K": 0.676, "250 K": 0.762, "300 K": 0.823, "400 K": 0.899, "500 K": 0.941, "600 K": 0.966}}, "dielectric_response": {"method": "Perturbation theory in r²SCAN+rVV10 by our DFT code, on a shifted 2×2×2 mesh, with the ions' part from the harmonic modes at Γ. One soft mode can dominate that part in a cell.", "known_error": "These weren't themselves checked against measurements. In 356 oxide cells both constants were a median 2% above those of a method in VASP, whose static constant erred by about 25% against measured oxides. That one was 1.6 to 1.8 times too high for five of nine films with much La or Zr, and only 0.4 to 0.6 of the four highest measured constants, those of Nb₂O₅, SrTa₂O₆, LaLuO₃ and a bismuth borate.", "electronic_dielectric_constant": 4.35, "static_dielectric_constant": 19.8, "mean_born_charges_e": {"Hf": 4.98, "Lu": 3.81, "O": -2.5}}, "notes_on_the_results": {"remarks": ["2 of the 6 melts showed Bragg peaks at first, and ended amorphous only when cooled again, faster."]}, "run_times": ["r²SCAN+rVV10 relaxation, perturbation theory with a field and Allen–Feldman sums in our DFT code (98 atoms): 725 s on 16 vCPUs (AMD EPYC)."]}